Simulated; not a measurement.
{"formula": "BP", "space_group": "F-43m", "property": "the elastic constants, and the bulk, shear and Young's moduli", "method": {"name": "small strains, starting from the crystal as relaxed in r²SCAN+D4", "program": "our DFT code", "run_in": "r²SCAN+D4", "as_run": ["Our DFT code strained the relaxed crystal, in r²SCAN+D4."], "in_general": "The cell is strained slightly along each independent direction, its atoms are relaxed, and the elastic constants are read from the stresses, in the ground state's own method and magnetic order. The moduli are Hill's means for a dense polycrystal at 0 K. They say how a perfect crystal gives at first, and nothing of when it yields or breaks. Our DFT code, VASP or ABINIT gives the forces and stresses, and our own scripts fit the constants to them. Outside our DFT code they also relax the atoms, and they correct VASP's stress for its cutoff."}, "notes": ["Our DFT code strained the relaxed crystal, in r²SCAN+D4."], "structure": {"cell": {"a": 4.521}, "sites": [["B", "4a", 0, 0, 0], ["P", "4c", 0.25, 0.25, 0.25]], "relaxed_in": "r²SCAN+D4", "starting_structure": "a measured one from the Crystallography Open Database"}, "values": {"bulk_modulus_in_GPa": 172, "shear_modulus_in_GPa": 176, "Young's_modulus_in_GPa": 394}, "notes_on_the_results": {"notes": ["Elastic constants in GPa (atoms relaxed under strains of about 1%): C₁₁ = 366, C₁₂ = 75.6, C₄₄ = 201.", "A polycrystal, by Hill's mean: bulk modulus 172 GPa, shear modulus 176 GPa, Young's modulus 394 GPa, Poisson's ratio 0.12.", "A scan of these strained cells with the program dftd4 found no sharp step in D4."]}, "run_times": {"this_calculation": ["Our DFT code, r²SCAN+D4 relaxation in a fixed cell for the elastic constants, 3 runs (2 atoms, 9×9×9 k-mesh): from 1 s (1 step) to 5 s (3 steps) on 4 vCPUs, summing to 11 s.", "dftd4, D4 dispersion coefficients under strain (2 atoms): 1 s on 4 vCPUs (AMD EPYC).", "Together these used 48 vCPU-seconds."]}}